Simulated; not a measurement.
{"formula": "Ti3Ag", "space_group": "Pm-3n", "property": "Bader charges", "method": {"name": "r²SCAN, with Bader's analysis of the density", "program": "our DFT code", "known_error": "In our tests on over 100 crystals, our DFT code's and VASP's mean charges of an element differed by 0.01 e in the median, and by about 0.3 e at most, in perchlorates, where our DFT code's match a calculation with all the electrons."}, "notes": ["A Bader charge is not an oxidation state: in a salt it's usually smaller, and in an alloy it also counts how the atoms share the space.", "Our own script averages the atoms' charges, and gives any maximum of the density on a bond between two like atoms of a non-metal or metalloid to those atoms.", "Electrons between the atoms, as in an electride, count as an atom's unless the density has a maximum there."], "caution": "The crystal's structure or ground state is in some doubt; see the notes after the results.", "values": {"mean_charges_e": {"Ti": 0.68, "Ag": -2.03}, "mean_basin_volumes_Å3": {"Ti": 13.9, "Ag": 25.5}}, "structure": {"cell": {"a": 5.127}, "sites": [["Ti", "6c", 0.25, 0, 0.5], ["Ag", "2a", 0, 0, 0]], "relaxed_in": "r²SCAN", "starting_structure": "a calculated one from the Alexandria database"}, "ground_state": {"method": "r²SCAN", "program": "our DFT code", "energy_above_hull_meV_per_atom": 58, "magnetic_order": "antiferromagnetic"}, "notes_on_the_results": {"notes": ["The remaining notes are on the crystal's structure and ground state.", "DFT often gives a metal weak moments that the real one lacks, so this one's may not be real.", "In its magnetic order, a distortion shifts atoms by up to 0.02 Å, which is averaged out in the structure that is given."]}, "run_times": {"this_property": ["Our DFT code, r²SCAN single point with Bader charges (16 atoms, 7×7×7 k-mesh, spin-polarised): 29 s on 16 vCPUs (AMD EPYC)."]}}